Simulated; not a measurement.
{"formula": "Ta2RhIrSn2", "space_group": "Pm", "property": "refractive index and optical absorption", "method": {"name": "r²SCAN by independent particles, moved to HSE06's gap, without excitons, local fields, phonons or spin–orbit coupling", "program": "dft", "known_error": "In our tests on 54 crystals with direct gaps over 1.2 eV, it missed the refractive index measured below the gap by 3% on average, while Abbe numbers were about a quarter too high, and absorption near the edge was often only half the measured."}, "notes": ["If p, d or f levels of Ir form a band edge, spin–orbit coupling mixes them, which can brighten a weak or forbidden transition, though not one that parity forbids.", "The onsets share the error of HSE06's gap. In our tests on 13 compounds of Ru, Rh or Os without moments, to which it gave under 2.3 eV, HSE06's gap was always wider than the measured one, by 0.35 eV on average.", "The remaining notes are on the crystal's structure and ground state.", "In an intermetallic compound, boride, carbide or silicide of a transition metal, the gap in r²SCAN can be too wide as well as too narrow."], "caution": "Some of these results are doubtful; see the notes after them.", "values": {"refractive_index_at_long_wavelengths": 4.02, "electronic_permittivity": 16.2, "refractive_index_at_589_nm": 5.09, "refractive_index_at_589_nm_by_polarisation": {"nearly perpendicular to the ab plane": 5.09, "at 8° from a": 5.1, "along b": 5.1}, "birefringence_at_long_wavelengths": 0.002, "birefringence_at_589_nm": 0.012, "abbe_number": null, "onset_of_direct_absorption_at_1_per_μm_eV": 2.18, "onset_above_band_gap_eV": 0.6, "onset_of_direct_absorption_at_10_per_μm_eV": 2.41, "direct_absorption_at_589_nm_per_μm": 0.18, "efficiency_of_an_ideal_solar_cell_0.5_μm_thick_by_direct_absorption_percent": 13.6}, "structure": {"cell": {"a": 7.563, "b": 4.367, "c": 14.48, "beta": 100.03}, "sites": [["Ta", "1a", 0, 0, 0], ["Ta", "1a", 0.2492, 0, 0.7493], ["Ta", "1a", 0.4987, 0, 0.4987], ["Ta", "1a", 0.7495, 0, 0.2492], ["Ta", "1b", 0.0013, 0.5, 0.4998], ["Ta", "1b", 0.2507, 0.5, 0.2499], ["Ta", "1b", 0.5007, 0.5, 1], ["Ta", "1b", 0.7512, 0.5, 0.7497], ["Rh", "1a", 0.0626, 0, 0.1875], ["Rh", "1a", 0.5628, 0, 0.6868], ["Rh", "1a", 0.8124, 0, 0.4366], ["Rh", "1b", 0.563, 0.5, 0.1875], ["Ir", "1a", 0.3128, 0, 0.9373], ["Ir", "1b", 0.0624, 0.5, 0.6868], ["Ir", "1b", 0.3124, 0.5, 0.4366], ["Ir", "1b", 0.8128, 0.5, 0.9373], ["Sn", "1a", 0.1213, 0, 0.3734], ["Sn", "1a", 0.3756, 0, 0.1264], ["Sn", "1a", 0.6244, 0, 0.873], ["Sn", "1a", 0.8712, 0, 0.6229], ["Sn", "1b", 0.1256, 0.5, 0.8748], ["Sn", "1b", 0.3788, 0.5, 0.6255], ["Sn", "1b", 0.6283, 0.5, 0.3742], ["Sn", "1b", 0.876, 0.5, 0.1265]], "relaxed_in": "r²SCAN", "starting_structure": "a calculated one from the Open Quantum Materials Database"}, "ground_state": {"method": "r²SCAN", "program": "dft", "energy_above_hull_meV_per_atom": 0, "magnetic_order": "none"}, "notes_on_the_results": {"notes": ["Every transition is moved up by 0.41 eV, which makes the least direct gap 1.58 eV, as in HSE06. That is also its band gap.", "The transition across r²SCAN's least direct gap, at Γ, is forbidden or nearly so: its Kane energy 2|p|²/m is under 0.01 eV. The first transition at that point whose mean Kane energy is 1 eV or more lies 0.60 eV higher.", "Direct absorption that is under 1 per μm, but can still matter in a thick piece, begins at the least direct gap of 1.58 eV.", "The polarisations' onsets lie close together: their spread, from where one reaches 1 per μm to where all do, is 0.01 eV.", "Up to 9 eV, the mean ε₂, smoothed by 0.1 eV, has peaks of 39 at 2.9 eV, 13 at 4.6 eV and 18 at 5.8 eV.", "Light of 589 nm lies above the direct gap, so the index there is the real part of a complex one, which we haven't tested and which can change fast with the wavelength. The mean index rises by 1.5997 from 656 to 486 nm, for an Abbe number of 2.6, which doesn't count, since the crystal absorbs at or near those wavelengths.", "Sunlight (AM1.5G) offers 26.1 mA/cm² above the band gap of 1.58 eV, of which a film 500 nm thick on a mirror, with no reflection at its front, absorbs 11.7. With only the radiative loss of a perfect absorber with that gap, a film's efficiency would be 13.6%.", "Spin–orbit coupling, which is left out, narrows the least direct gap by 0.06 eV, and may move the onsets by as much."]}, "run_times": {"this_property": ["HSE06 single point with band energies (24 atoms, 36 k-points, bands at 6 k-points): 75 s on 32 vCPUs (Intel Xeon).", "r²SCAN single point with independent-particle optics (24 atoms, 40 k-points, 347 bands, k·p interpolation between the k-points): 9.8 min on 4 vCPUs (Intel Xeon).", "r²SCAN single point with independent-particle optics (24 atoms, 40 k-points, 1 k-point for the optics, 114 empty bands): 4.0 min on 4 vCPUs (Intel Xeon).", "Together these used 95 vCPU-minutes."]}}